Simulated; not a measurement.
{"formula": "Rb2V3O8", "space_group": "P4bm", "property": "a calculation that gave no result", "of": {"calculation": "a switching path"}, "method": {"name": "a switching path, for the crystal as relaxed in r²SCAN+U (U = 1 eV on V)", "program": "The DFT code for the ground state"}, "notes": ["The remaining notes are on the crystal's structure and ground state.", "r²SCAN+U can choose the wrong magnetic order, or give one to a crystal that really has none.", "A U can give moments to a compound with one d electron that really has none, as it does the metal SrVO₃, and VO₂, whose ions really pair."], "caution": "The crystal's structure or ground state is in some doubt; see the notes after the results.", "structure": {"cell": {"a": 8.898, "c": 5.614}, "sites": [["Rb", "4c", 0.1698, 0.6698, 0], ["V", "2a", 0, 0, 0.4695], ["V", "4c", 0.3664, 0.8664, 0.4749], ["O", "2a", 0, 0, 0.7546], ["O", "2b", 0.5, 0, 0.3594], ["O", "4c", 0.3703, 0.8703, 0.7655], ["O", "8d", 0.085, 0.1929, 0.3672]], "relaxed_in": "r²SCAN+U (U = 1 eV on V)", "starting_structure": "a calculated one from the Materials Project"}, "ground_state": {"method": "r²SCAN+U", "program": "dft", "energy_above_hull_meV_per_atom": 0, "magnetic_order": "ferromagnetic", "kind_of_order_is_decided_in_this_method": false}, "notes_on_the_results": {"notes": ["The polarisation would be the change from a reference, a non-polar structure halfway to the reversed crystal, and each one that DFT was given couldn't be relaxed, or changed too far as it relaxed.", "The remaining notes are on the crystal's structure and ground state.", "The magnetic order is undecided, since the lowest states are too close to rank with confidence."]}, "run_times": {"this_calculation": ["r²SCAN+U relaxation, 4 runs (26 atoms, spin-polarised): from 23 s (72 k-points, 2 steps) to 3.0 min (24 k-points, 23 steps) on 16 vCPUs (Intel Xeon), summing to 5.8 min.", "r²SCAN+U single point, 2 runs (26 atoms, 108 k-points, spin-polarised): 26 s each on 16 vCPUs (Intel Xeon).", "Together these used 1.8 vCPU-hours."]}}